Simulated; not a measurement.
{"formula": "NiAu2InO6", "space_group": "C2/c", "property": "effective masses", "method": {"name": "r²SCAN+U without spin–orbit coupling or phonons, as the bare bands' conductivity masses, averaged over each edge's carriers at 300 K", "program": "The DFT code and BoltzTraP2 26.3.1"}, "notes": ["A carrier's mass is the harmonic mean over directions.", "The distance to the next band is the least at one k-point, among the states within 0.1 eV of the edge.", "Spin–orbit coupling on its heavy atoms can change the masses markedly.", "The moments are held in their order, which a real crystal may have lost at 300 K. Another order, even of nearly the same energy, can halve or double a heavy mass.", "These masses can depend strongly on the U, and with the same U two codes differed by a quarter in one of our tests. Real carriers in such a crystal may hop as small polarons, which are left out.", "The remaining notes are on the crystal's structure and ground state.", "In our tests on oxides, the gap in r²SCAN with a U missed measured ones by 0.5 eV on average, and was about as often too wide as too narrow.", "r²SCAN+U can choose the wrong magnetic order, or give one to a crystal that really has none."], "caution": "Some of these results are doubtful; see the notes after them.", "values": {"electron_mass_mₑ": 6.2, "electron_masses_by_direction_mₑ": {"at 10° from [101]": 4.0, "at 25° from c": 5.4, "along b": 18}, "electron_density_of_states_mass_mₑ": 6.5, "effective_density_of_conduction_states_at_300_K_per_cm3": 4.2e+20, "distance_to_the_next_conduction_band_of_its_spin_eV": 0.0, "hole_mass_mₑ": 2.2, "hole_masses_by_direction_mₑ": {"along b": 0.83, "at 10° from a": 9.5, "at 10° from the normal to the ab plane": 26}, "hole_density_of_states_mass_mₑ": 6.1, "effective_density_of_valence_states_at_300_K_per_cm3": 3.8e+20, "distance_to_the_next_valence_band_of_its_spin_eV": 0.0}, "structure": {"cell": {"a": 11.729, "b": 7.213, "c": 5.767, "beta": 103.47}, "sites": [["Ni", "4e", 0, 0.1113, 0.25], ["Au", "8f", 0.247, 0.363, 0.2502], ["In", "4e", 0, 0.6642, 0.25], ["O", "8f", 0.077, 0.3064, 0.1314], ["O", "8f", 0.084, 0.0788, 0.6315], ["O", "8f", 0.1781, 0.3863, 0.7213]], "relaxed_in": "r²SCAN+U (U = 2.4 eV on Ni)", "starting_structure": "a calculated one from the Alexandria database"}, "ground_state": {"method": "r²SCAN+U", "program": "dft", "energy_above_hull_meV_per_atom": 59, "magnetic_order": "antiferromagnetic"}, "notes_on_the_results": {"notes": ["HSE06 puts a band edge in another valley, so the masses may differ from these.", "The gap of these bands, 0.81 eV, is well under HSE06's, 2.24, but HSE06 can overstate the gaps of such compounds, so either may be the nearer.", "The magnetic cell is twice as large as the crystal's primitive cell. That folds the bands, so the next band can be the same one, brought from another wavevector.", "The remaining notes are on the crystal's structure and ground state.", "The crystal's relaxation moved far from the starting structure."], "on_the_method": {"known_error": "We have no test on magnets or on bands as narrow as its electrons', whose masses depend strongly on the functional and the U, and whose real carriers often hop as small polarons."}}, "run_times": {"this_property": ["r²SCAN+U single point with band energies, 9 runs (40 atoms, 90 k-points, spin-polarised): from 36 s (bands at 1 k-point) to 2.9 min (bands at 258 k-points) on 16 vCPUs (AMD EPYC), summing to 17 min.", "BoltzTraP2, band interpolation and Boltzmann transport (40 atoms, 18 bands, 518 irreducible k-points): 7 s on 4 vCPUs (Intel Xeon).", "Together these used 4.4 vCPU-hours."]}}